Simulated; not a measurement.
{"formula": "ZrGe", "space_group": "Pnma", "property": "phonon-limited electrical resistivity", "method": {"name": "Harmonic phonons and their coupling to the electrons by linear response in r²SCAN, without spin–orbit coupling, and then the Boltzmann equation, whose result our own script scales to the converged plasma energy", "program": "dft", "known_error": "In our tests it gave 0.35 to 1.6 times the measured resistivities of 37 compounds, and typically 0.85 times."}, "notes": ["The mesh of phonons stands for a supercell 12 Å wide. The electrons' smearing of 0.4 eV, with which the phonons were calculated, can hide a weak charge-density wave. For the sums over the Fermi surface, the phonons and their coupling were interpolated onto a much denser mesh.", "The resistivity that is given without an axis is the inverse of the conductivity's mean over directions, the mean free path is a mean too, and the plasma energy a root mean square.", "In our tests on 20 superconductors, λ in r²SCAN was typically 1.5 times the value inferred from experiment."], "structure": {"cell": {"a": 7.103, "b": 3.916, "c": 5.408}, "sites": [["Zr", "4c", 0.1773, 0.25, 0.1314], ["Ge", "4c", 0.0476, 0.25, 0.6531]], "relaxed_in": "r²SCAN", "starting_structure": "a calculated one from the Materials Project"}, "values": {"resistivity_300K_microohm_cm": 27, "resistivity_by_axis_300K_microohm_cm": {"a": 29, "b": 27, "c": 25}, "resistivity_rise_300K_percent_per_K": 0.37, "resistivity_77K_microohm_cm": 3.6, "resistivity_of_8nm_wire_along_best_of_three_axes_300K_microohm_cm": 72, "current_weighted_mean_free_path_300K_nm": 18, "drude_lifetime_300K_fs": 32, "electronic_thermal_conductivity_by_wiedemann_franz_300K_W_per_m_K": 27, "plasma_energy_eV": 2.4, "plasma_energy_by_axis_eV": {"a": 2.3, "b": 2.3, "c": 2.5}, "root_mean_square_fermi_speed_1e6_m_per_s": 0.49, "states_of_both_spins_at_fermi_level_per_eV_per_atom": 0.17, "electron_phonon_coupling_lambda": 0.13, "transport_electron_phonon_coupling": 0.13, "phonon_energy_below_which_half_of_the_transport_coupling_lies_meV": 19, "phonon_energy_below_which_half_of_the_resistivity_at_77K_lies_meV": 16}, "measured": ["Measured: resistivity 61.8 μΩ cm (298 K)."], "ground_state": {"method": "r²SCAN", "program": "dft", "energy_above_hull_meV_per_atom": 0, "magnetic_order": "none"}, "notes_on_the_results": {"notes": ["In μΩ cm, the resistivity is 1207 times the transport coupling, λ_tr, over the square of the plasma energy in eV, times 0.95 for how fully 300 K excites the phonons, and times 0.98 for the rest: the current favours the states that scatter least, and the bands change within kT of the Fermi level. The rise with temperature and the value at 77 K are by Ziman's formula, which at 77 K lay 10 to 80% above the full Boltzmann equation in our tests.", "The wire is a square one along c, the best of three directions at right angles, whose walls scatter every electron diffusely. Wires in other directions may differ: in our two tests on cubic metals, they gave up to 7% more in NiAl, and about twice as much in ReO₃.", "The mean free path isn't scaled to the converged plasma energy, and its convergence with the mesh for the Fermi surface wasn't checked. With an eighth of the points on the mesh for the Fermi surface, the resistivity comes out 4% higher, and changes by up to 5% along single directions, and the wire's differs by 7%. That is usually mostly the coarser mesh's own error, and no error bar. The full mesh's density of states is within 3% of the converged one. The phonons' own mesh wasn't refined. At q = (0, 0.5, 0), q = (0, 0.5, 0.5), q = (0.5, 0, 0), q = (0.5, 0, 0.5), q = (0.5, 0.5, 0) and q = (0.5, 0.5, 0.5) in the reciprocal axes of the cell that is given, where a distortion would double the primitive cell, the phonons are merely interpolated, so an instability there could be missed."]}, "run_times": {"this_property": ["r²SCAN single point, 2 runs (8 atoms): 9 s (72 k-points) and 14 s (600 k-points) on 4 vCPUs (Intel Xeon).", "r²SCAN relaxation (8 atoms, 120 k-points, 4 steps): 3 s on one H100 GPU.", "r²SCAN relaxation (8 atoms, 240 k-points, 4 steps): 4 s on 16 vCPUs (AMD EPYC).", "r²SCAN DFPT electron–phonon coupling with its ground state, Boltzmann resistivity and Eliashberg equations (8 atoms, 324 k-points, 12-point q-mesh, 6,144-point fine k- and q-mesh): 19 min on 60 vCPUs (AMD EPYC).", "Together these used 19 vCPU-hours and 3 s of an H100."]}}